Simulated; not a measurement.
{"formula": "RaPtCm2O5", "space_group": "P4/mbm", "property": "electric field gradients and quadrupole couplings", "method": {"name": "r²SCAN", "program": "dft", "known_error": "In our tests on 74 crystals, none a known magnet or with a U, 83 quadrupole couplings lay typically 10% from the measured ones, but small ones can be far off, and in four salts with nearly degenerate d orbitals Fe's Mössbauer splittings were mostly 1.6 to 3 times too large."}, "notes": ["The gradients are for atoms at rest. Vzz is the tensor's principal value of largest size. A coupling is the size of eQVzz/h, for the isotope's tabulated quadrupole moment Q (Stone, IAEA, INDC(NDS)-0833, 2021). A site's number counts its element's sites in the structure's order.", "Spin–orbit coupling is left out, which can move the gradients at and beside Pt and Cm. In our tests it moved some heavy elements' by next to nothing, and Bi's in Bi₂Se₃ by over half.", "We haven't compared a gradient at Ra with measurement, so the known error doesn't cover it.", "The gradients are those of the magnetic state, whose order, uneven filling of the orbitals or slight distortion can give a site a gradient or an asymmetry that the structure's symmetry forbids. Where it makes a site's atoms differ, the largest is given. An NQR line leaves out the hyperfine field of that order, which would split it.", "The remaining notes are on the crystal's structure and ground state.", "Nearly all the compounds of Cm and Ra from which the hull is built are copies of like elements' compounds, so a missing competing phase is likelier than usual.", "The gap in r²SCAN is typically 20 to 30% too narrow, by our tests.", "With spin–orbit coupling a gap in r²SCAN is usually too narrow, so it needn't be nearer the real one than the gap without.", "r²SCAN can choose the wrong magnetic order, or give one to a crystal that really has none."], "caution": "The crystal's structure or ground state is in some doubt; see the notes after the results.", "structure": {"cell": {"a": 6.763, "c": 5.973}, "sites": [["Ra", "2a", 0, 0, 0], ["Pt", "2d", 0, 0.5, 0], ["Cm", "4h", 0.1745, 0.6745, 0.5], ["O", "2b", 0, 0, 0.5], ["O", "8k", 0.3614, 0.8614, 0.2558]], "relaxed_in": "r²SCAN", "starting_structure": "a guess, made by putting other elements into another crystal's structure, with its cell estimated from like compounds, by learned potentials and a fit to DFT's volumes"}, "values": {"sites": {"Ra": {"Vzz_1e21_V_per_m2": -14.1, "asymmetry": 0.0}, "Pt": {"Vzz_1e21_V_per_m2": null}, "Cm": {"Vzz_1e21_V_per_m2": null}, "O1": {"Vzz_1e21_V_per_m2": -1.54, "asymmetry": 0.0, "Vzz_axis": "along c", "isotope": "17O", "quadrupole_coupling_size_MHz": 0.951, "highest_NQR_line_MHz": 0.285}, "O2": {"Vzz_1e21_V_per_m2": 8.59, "asymmetry": 0.02, "Vzz_axis": "towards a neighbouring Pt", "isotope": "17O", "quadrupole_coupling_size_MHz": 5.32, "highest_NQR_line_MHz": 1.6}}}, "ground_state": {"method": "r²SCAN", "program": "dft", "energy_above_hull_meV_per_atom": 0, "magnetic_order": "antiferromagnetic"}, "notes_on_the_results": {"notes": ["In 10²¹ V/m², Vzz comes out as +13.2 (asymmetry 0.67) at Pt. That isn't given as a value, since it's what is left of large parts that cancel, on which our codes have disagreed.", "In 10²¹ V/m², Vzz comes out as +25.1 (asymmetry 0.11) at Cm. That isn't given as a value, since the f shell may be partly filled, and this calculation can't be relied on for which of its orbitals are filled.", "By Löwdin's projections, O1's p orbital along the axis of Vzz holds 1.69 electrons, and the two across it 1.63 each on average; O2's p orbital along the axis of Vzz holds 1.51 electrons, and the two across it 1.71 each on average. These counts move charge from anions to cations, so they compare only between sites with like neighbours, and to about 0.03 electron. In our tests such counts followed large changes of a gradient, but not always those of about 10%.", "The remaining notes are on the crystal's structure and ground state.", "The ground state's band edges weren't searched for again with spin–orbit coupling, so its gap with that may be too wide."]}, "run_times": {"this_property": ["r²SCAN single point with electric field gradients (36 atoms, 64 k-points, spin-polarised): 18 s on 16 vCPUs (AMD EPYC).", "r²SCAN single point (36 atoms, 64 k-points, spin-polarised): 85 s on 16 vCPUs (Intel Xeon).", "Together these used 27 vCPU-minutes."]}}